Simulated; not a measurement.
{"fragment": "H", "formula": "H", "covered_by": "CH2CHCH2*, 7 in the cell, or 6.3 a nm²", "face": "CoSi₂(111)", "about": "Part of a network of reactions for the thermal atomic layer deposition of CoSi2 on itself. The slab was cut from the crystal at rev-vdW-DF2's lattice (a = 5.349 Å), and is 10.7 Å thick, with its lowest 50% of atoms held and Si outermost. In rev-vdW-DF2 it had the lowest surface energy of 18 endings of 9 low-index faces that aren't polar, each in its smallest cell, at chemical potentials midway between those of the film's equilibria with its two neighbouring solids. In rev-vdW-DF2's tests of this slab with Cl, CO and an adatom, a finer k-mesh than the energies' moved an energy of adsorption by up to 0.02 eV (1.6%), a wider cell (where the site was the same) by 0.01 eV (1.2%), and more held layers by 0.09 eV (7.5%), where the percentages are of those energies' mean size.", "method": "Plane-wave PAW DFT in our DFT code. rev-vdW-DF2 made the structures and vibrations, from starts that learned potentials proposed, and r²SCAN+rVV10, optB88-vdW and RPBE are single points on those structures. optB88-vdW is close kin to rev-vdW-DF2, so their agreement shows little. RPBE has no dispersion, so it binds large fragments too weakly, to the slab and to each other. A star marks what is adsorbed. Energies are electronic, with no zero-point energy unless they say so. PET-MAD ran with D3 dispersion. The slab is Co36Si72, with its lowest 54 atoms held, in a cell of 1.12 nm² by 30 Å, with a dipole correction. Its k-mesh is 2×2 shifted for structures and 3×3 shifted for energies, which are extrapolated from a Gaussian smearing of 0.2 eV. Each energy had a search for lower electronic states. rev-vdW-DF2's also tested for a magnet, and the other methods have spin only where it found one. In a bond or a structure the slab's atoms are marked (s) and the layer's (l), and z is from the slab's highest atom under the layer alone. Atoms count as bonded within 1.22 times the sum of their covalent radii plus 0.1 Å, and hollows of different stacking aren't told apart. Wavenumbers are with the slab held still, so by the reduced mass the stretch of a bond to one of its atoms is too low, by up to about half where that atom is much the lighter. The layer is held still too, so the stretch of a heavy atom's bond to one of its light atoms can be several times too low. The layer's copies are spectators, and whatever the equation names is added to them. Every structure has that same count, which stay whole on the slab but are arranged anew, and its energy is taken against the layer alone, as its own search arranged it, which needn't be the lowest way. What is added can squeeze the spectators into the rest of a small cell, which can cost more than on a wide face at this coverage. Only a metal atom that is added, bare or in a complex, may bond to spectators, and not if one of its ligands is their like. Any other bond to one counts as another species, and so as another step. Whether such a layer would form, or last at a process's temperature, isn't tested here.", "the_layer_alone_in_rev-vdW-DF2": {"copies_by_their_bonds": {"C to 1 Si": 5, "C to 1 Co; C to 1 Si (×2)": 2}, "it_rebuilds_the_face": "It moves atoms of the slab by up to about 0.9 Å."}, "known_errors": ["Against 9 binding energies of H, O and small molecules on Ru, Rh and Ir, derived from measurements, the mean absolute error was 0.33 eV (29% of the mean size) in rev-vdW-DF2, 0.49 (43%) in r²SCAN+rVV10, 0.33 (29%) in optB88-vdW and 0.29 (25%) in RPBE. In rev-vdW-DF2, all of them were too strong. RPBE's error is mostly that of NH₃ and two alkanes, which it binds too weakly or not at all. In rev-vdW-DF2, 7 differences between them of over 0.2 eV (0.61 on average) were 25% off, and 100% had the right sign. So rev-vdW-DF2 missed our pass mark (0.2 eV and 25%, with differences under 50% off and 85% right in sign). Trends between faces are barely tested. No measured case had a halogen, a precursor or a large ligand, or was on Mo or a compound.", "That check is of clean faces. Among spectators only two values were checked, water's binding among O on Ru and CO's barrier to burning among O on Rh (with 0.44 of a layer, against the measured 0.5), and the mean absolute error was 0.18 eV (20% of the mean size) in rev-vdW-DF2, 0.33 (37%) in r²SCAN+rVV10, 0.18 (21%) in optB88-vdW and 0.27 (30%) in RPBE. These are too few for a pass.", "A lower arrangement may exist. A fragment that is no step's reactant has seldom had such a start.", "Of 161 random states and tops on covered faces, a search twice as long from another seed found one lower by over 0.1 eV for 29 (18%), by 1.12 eV at most, and only a higher one for 25. It found one for 1 of the 2 that had none.", "In 14 random cases with no spin in the narrower cells, VASP's r²SCAN+rVV10 gave the saddles' heights over their two ends within 0.008 eV of this program's on average (1.0% of their mean size), and 0.04 eV at worst."], "search": "The learned potential PET-MAD relaxed 121 starts, and then 64 changes to the lowest. Some were set aside, as a spectator broke up (10 starts); a spectator rose out of contact with the slab (9 starts); it bonded to a spectator (8 starts); two spectators came within bonding distance (6 starts). Another learned potential relaxed the lowest again. DFT relaxed 5 of the proposed structures.", "reaction": "0.5 H2(g) → H*", "its_energy_eV": {"covered": {"rev-vdW-DF2": -0.19, "r²SCAN+rVV10": -0.34, "optB88-vdW": -0.13, "RPBE": 0.03, "range": "0.37 eV, 214% of their mean size (0.21 eV without RPBE)", "signs": "too near zero to tell"}, "clean": {"rev-vdW-DF2": -0.35, "r²SCAN+rVV10": -0.5, "optB88-vdW": -0.31, "RPBE": -0.27}}, "rise_from_the_clean_face_eV": {"rev-vdW-DF2": 0.16, "r²SCAN+rVV10": 0.16, "optB88-vdW": 0.18, "RPBE": 0.29, "range": "0.13 eV, 66% of their mean size (0.02 eV without RPBE)", "signs": "agree"}, "in_rev-vdW-DF2": {"bonded": "H to 1 Co", "bonded_on_the_clean_face": "H to 1 Co and 1 Si", "bonds_to_the_slab_Å": {"H1–Co(s)": [1.49]}, "bader_charge_e": -0.17, "work_function_eV": {"the_layer_alone": 4.17, "with_it": 4.14}, "wavenumbers_cm-1": "406 470 1995", "to_the_nearest_spectators_Å": ["H1–H(l) 2.35", "H1–H(l) 2.49", "H1–C(l) 2.67"], "structure_Å": "H1 0.00 0.00 0.61; Co(s) 0.11 -0.04 -0.87; H(l) 1.75 0.87 1.91; H(l) 1.20 -1.44 2.25; C(l) -1.70 -1.65 1.85"}, "notes_on_the_results": {"doubts": ["H*, with the layer, moves an atom of the slab by about 0.91 Å, so it doesn't simply lie on the face as that was cut."]}, "run_times": ["a search for a fragment's layers with the learned potential PET-MAD (196 atoms): 9,457 s on 16 vCPUs (AMD EPYC).", "anneals by molecular dynamics, and relaxations with a learned potential, and not DFT (164 atoms): 122 s on one shared H100.", "relaxations with a learned potential, and not DFT, 2 runs (164 to 165 atoms): 2 s each on one shared H100.", "rev-vdW-DF2 relaxation of a slab in our DFT code, 9 runs (164 to 165 atoms): 160 to 525 s each on 16 vCPUs (AMD EPYC, Intel Xeon).", "rev-vdW-DF2 single point on a slab in our DFT code, with a search for lower electronic states, 3 runs (164 to 165 atoms): 62 to 554 s each on 16 vCPUs (AMD EPYC).", "a search for a fragment's poses with the learned potential PET-MAD (109 atoms): 80 s on 16 vCPUs (Intel Xeon).", "a search for a fragment's poses among spectators with the learned potential PET-MAD (165 atoms): 1,597 s on 16 vCPUs (AMD EPYC).", "r²SCAN+rVV10 single point on a slab in our DFT code, with a search for lower electronic states, 2 runs (164 to 165 atoms): 210 to 289 s each on 16 vCPUs (AMD EPYC).", "optB88-vdW single point on a slab in our DFT code, with a search for lower electronic states, 2 runs (164 to 165 atoms): 96 to 143 s each on 16 vCPUs (AMD EPYC, Intel Xeon).", "RPBE single point on a slab in our DFT code, with a search for lower electronic states, 2 runs (164 to 165 atoms): 72 to 199 s each on 16 vCPUs (AMD EPYC, Intel Xeon).", "rev-vdW-DF2 force constants of an adsorbate by finite differences in our DFT code (165 atoms): 253 s on 16 vCPUs (AMD EPYC)."]}